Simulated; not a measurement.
{"formula": "La2Rh2Sb", "space_group": "P4/mbm", "property": "electric field gradients and quadrupole couplings", "method": {"name": "r²SCAN", "program": "dft", "known_error": "In our tests on 74 crystals, 83 quadrupole couplings of various elements lay typically 10% from the measured ones, and within 25% four times in five, though small ones can be far off."}, "notes": ["The gradients are for atoms at rest. Vzz is the tensor's principal value of largest size. A coupling is the size of eQVzz/h, for the isotope's tabulated quadrupole moment Q (Stone, IAEA, INDC(NDS)-0833, 2021).", "Spin–orbit coupling is left out, which can move the gradients at and beside Sb. In our tests it moved some heavy elements' by next to nothing, and Bi's in Bi₂Se₃ by over half."], "caution": "Some of these results are doubtful; see the notes after them.", "structure": {"cell": {"a": 7.541, "c": 4.087}, "sites": [["La", "4g", 0.1771, 0.6771, 0], ["Rh", "4h", 0.3655, 0.8655, 0.5], ["Sb", "2b", 0, 0, 0.5]], "relaxed_in": "r²SCAN", "starting_structure": "a calculated one from the Alexandria database"}, "values": {"sites": {"La": {"Vzz_1e21_V_per_m2": -8.01, "asymmetry": 0.74, "isotope": "139La", "quadrupole_coupling_size_MHz": 39.9, "highest_NQR_line_MHz": 8.05}, "Rh": {"Vzz_1e21_V_per_m2": 12.6, "asymmetry": 0.43}, "Sb": {"Vzz_1e21_V_per_m2": -15.6, "asymmetry": 0.0, "Vzz_axis": "along c", "isotope": "121Sb", "quadrupole_coupling_size_MHz": 205, "highest_NQR_line_MHz": 61.5}}}, "ground_state": {"method": "r²SCAN", "program": "dft", "energy_above_hull_meV_per_atom": 128, "magnetic_order": "none"}, "notes_on_the_results": {"notes": ["By Löwdin's projections, Sb's p orbital along the axis of Vzz holds 1.27 electrons, and the two across it 1.13 each on average. These counts move charge from anions to cations, so they compare only between sites with like neighbours, and to about 0.03 electron. In our tests an imbalance of under 0.2 electron followed the gradient poorly.", "At La and Rh, a coarser mesh of k-points may change the gradient by up to a quarter, or by 0.04 × 10²¹ V/m² where it is small.", "The remaining notes are on the crystal's structure and ground state.", "Another structure of this formula, one from Alexandria in space group Immm, lies 60 meV per atom below the crystal."]}, "run_times": {"this_property": ["r²SCAN single point with electric field gradients (10 atoms, 1,664 k-points): 28 s on 16 vCPUs (Intel Xeon).", "r²SCAN single point with electric field gradients (10 atoms, 784 k-points): 64 s on 4 vCPUs (Intel Xeon).", "r²SCAN single point (10 atoms, 384 k-points): 49 s on 4 vCPUs (Intel Xeon).", "Together these used 15 vCPU-minutes."]}}